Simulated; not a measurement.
{"formula": "Zr3Au5", "space_group": "P4/mmm", "property": "magnetic ordering temperature, exchange couplings and magnons", "method": {"name": "r²SCAN linear response, with a classical Monte Carlo", "program": "The DFT code and UppASD 6.0.2"}, "notes": ["The spins are turned slightly, with all the electrons free to relax, and the energy is mapped on E = −Σ J e·e over pairs of unit vectors, so a positive J favours parallel spins.", "The model leaves out anisotropy, which can hold a collinear order against a small gain.", "The Curie–Weiss temperature is much rougher than an ordering temperature, and can have the wrong sign where couplings compete.", "A coupling's neighbours are the number of such pairs that an atom of its first site has, on average.", "An element's sites are numbered as they come in the structure.", "The values leave out spin–orbit coupling."], "caution": "Some of these results are doubtful; see the notes after them.", "values": {"curie_temperature_K": null, "mean_field_temperature_K": null, "curie_weiss_temperature_K": 81, "model_keeps_the_order": false, "magnon_bandwidth_meV": null, "mean_spins_with_what_they_induce_μB": {"Zr1": 0.33, "Zr2": 0.33}, "chief_couplings": [{"pair": "Zr2–Zr2", "distance_Å": 3.27, "neighbours": 1, "spins": "parallel", "J_meV": 8.7}, {"pair": "Zr2–Zr2", "distance_Å": 3.56, "neighbours": 4, "spins": "parallel", "J_meV": 2.9}, {"pair": "Zr2–Zr2", "distance_Å": 4.83, "neighbours": 4, "spins": "parallel", "J_meV": -0.9}, {"pair": "Zr2–Zr2", "distance_Å": 6.0, "neighbours": 4, "spins": "parallel", "J_meV": 0.5}, {"pair": "Zr1–Zr1", "distance_Å": 3.56, "neighbours": 4, "spins": "parallel", "J_meV": 4.8}, {"pair": "Zr1–Zr1", "distance_Å": 5.03, "neighbours": 4, "spins": "parallel", "J_meV": 1.0}, {"pair": "Zr1–Zr2", "distance_Å": 5.07, "neighbours": 8, "spins": "opposed", "J_meV": -0.5}]}, "structure": {"cell": {"a": 3.555, "c": 12.084}, "sites": [["Zr", "1a", 0, 0, 0], ["Zr", "2h", 0.5, 0.5, 0.3648], ["Au", "1b", 0, 0, 0.5], ["Au", "2g", 0, 0, 0.2446], ["Au", "2h", 0.5, 0.5, 0.1223]], "relaxed_in": "r²SCAN", "starting_structure": "a calculated one from the Alexandria database"}, "ground_state": {"method": "r²SCAN", "program": "dft", "energy_above_hull_meV_per_atom": 37, "magnetic_order": "ferrimagnetic", "kind_of_order_is_decided_in_this_method": false}, "notes_on_the_results": {"notes": ["No d or f shell in it has a moment of over 0.25 μB, so the model takes the atoms with the largest moments for its spins. Such moments needn't act as rigid spins, so its temperatures may be far off.", "In this calculation it is a metal.", "All of one atom's couplings add up to: Zr1 +26.8, Zr2 +21.2 meV. In such a sum each counts as positive where it favours this order. The model fades them out between 12 and 24 Å, and each sum is of the faded ones, though the chief couplings are given whole. In the model, parallel spins lie 1.1 meV per spin above this order, with the structure held.", "Cooled in UppASD, the model ends in a spiral or canted state, 0.23 meV per spin below this order. That gain is 1.9% of the cooled state's energy. In that state the Zr1–Zr2 pairs at 5.07 Å that are opposed in this order have a mean cosine of −0.64, and the Zr1–Zr2 pairs at 8.74 Å that are opposed in this order have a mean cosine of −0.64.", "In a classical Monte Carlo (UppASD) the cooled state orders at 75 K, against 108 K in mean field. Since that state isn't the collinear order that was calculated, neither of its temperatures is given as a value. Moments this small change their size as they turn, which the model leaves out, so the temperatures may be wrong by a factor of two or more. In a ferrimagnet the Curie–Weiss temperature describes only the susceptibility far above the transition, and says little about the transition itself.", "The response is on a k-mesh of 648 points, with a smearing of 0.1 eV.", "A metal's distant couplings converge slowly. In our test on 142 metals of up to 16 atoms, by the force theorem, a k-mesh 1.5 times as fine, with the couplings faded out by 36 Å, changed the mean-field temperature by a median 1%. It changed those stiffnesses and magnon speeds that we would give as values by a median 3%, and one in ten by over 14%, and it reversed the order's stability against small turns in 9 of the metals.", "The remaining notes are on the crystal's structure and ground state.", "The magnetic order is undecided, since the lowest states are too close to rank with confidence. DFT often gives a metal weak moments that the real one lacks, so this one's may not be real."]}, "run_times": {"this_property": ["r²SCAN single point (8 atoms, 128 k-points, spin-polarised, light settings): 12 s on 4 vCPUs (AMD EPYC).", "r²SCAN single point with exchange couplings (8 atoms, 648 k-points, spin-polarised): 12 min on 8 vCPUs (Intel Xeon).", "UppASD, classical Heisenberg Monte Carlo temperature scan with the model's ground state (3 spins and 1,711 couplings per cell, supercells of some thousands of spins): 12 min on 2 vCPUs (AMD EPYC).", "Together these used 2.0 vCPU-hours."]}}